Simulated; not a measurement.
{"formula": "C13H12N4O2", "space_group": "P-1", "property": "orbital make-up of the electronic states", "method": {"name": "r²SCAN+rVV10, with Löwdin's projections of the states", "program": "our DFT code", "known_error": "In our tests on 61 crystals, our DFT code and VASP agreed within 0.05 eV on a centre and 1 point on a share nine times in ten, but another choice of orbitals often changes a share by 10 to 60% of itself, and typically moves a centre by 0.1 eV, or by 0.3 for an early metal's d and 0.7 for a metal's p."}, "notes": ["Our DFT code projects the states on free atoms' orbitals, made orthogonal by Löwdin's method, and our own script averages over energy, so counts and shares are approximate.", "A shell's centre is the mean energy of the middle 80% of its filled states, over all its element's atoms, and its marks are the means around their 10% and 90% points. Its count includes its share of the bonds, so a formally empty shell has one too.", "Energies are from the valence-band top, and states are counted down to −12 eV. A shell may have gaps between its marks, so its centre is a mean and needn't be a level. Weight in a distant band can pull a mark far out, and the centre too.", "The shares of the highest filled and the lowest empty state are means over any states that are degenerate with them. Those within 0.3 eV can differ, since a flatter band nearby can outweigh that state.", "The rest of the states lies in shells that aren't named, such as most elements' outer s, or in no orbital, as between the atoms.", "The remaining notes are on the crystal's structure and ground state.", "In a crystal of molecules, the gap in r²SCAN+rVV10 was typically 35 to 45% narrower than by G₀W₀ in our tests."], "caution": "Some of these results are doubtful; see the notes after them.", "values": {"filled_shells": {"C 2p": {"electrons_per_atom": 2.6, "centre_eV": -5.79, "lower_mark_eV": -9.9, "upper_mark_eV": -2.2}, "H 1s": {"electrons_per_atom": 0.6, "centre_eV": -6.59, "lower_mark_eV": -10.5, "upper_mark_eV": -3.5}, "O 2p": {"electrons_per_atom": 4.5, "centre_eV": -4.44, "lower_mark_eV": -8.5, "upper_mark_eV": -1.8}, "N 2p": {"electrons_per_atom": 3.5, "centre_eV": -5.16, "lower_mark_eV": -9.5, "upper_mark_eV": -1.9}}, "shares_within_0.3_eV_of_the_valence_band_top_percent": {"C 2p": 54, "N 2p": 34, "O 2p": 9, "H 1s": 1, "the rest": 2}, "shares_within_0.3_eV_of_the_conduction_band_bottom_percent": {"C 2p": 78, "N 2p": 17, "O 2p": 1, "the rest": 4}, "shares_of_the_highest_filled_state_percent": {"C 2p": 53, "N 2p": 37, "O 2p": 7, "H 1s": 1, "the rest": 2}, "shares_of_the_lowest_empty_state_percent": {"C 2p": 78, "N 2p": 17, "H 1s": 1, "the rest": 4}}, "structure": {"cell": {"a": 6.255, "b": 9.233, "c": 10.053, "alpha": 91.63, "beta": 95.22, "gamma": 94.59}, "sites": [["C", "2i", 0.0076, 0.1196, 0.2101], ["C", "2i", 0.0411, 0.8239, 0.2521], ["C", "2i", 0.1047, 0.0993, 0.6829], ["C", "2i", 0.1235, 0.9521, 0.7051], ["C", "2i", 0.1565, 0.0438, 0.146], ["C", "2i", 0.1709, 0.8953, 0.1661], ["C", "2i", 0.1988, 0.2786, 0.5091], ["C", "2i", 0.1965, 0.5196, 0.8922], ["C", "2i", 0.2941, 0.1201, 0.0618], ["C", "2i", 0.3905, 0.3097, 0.45], ["C", "2i", 0.3844, 0.4847, 0.8174], ["C", "2i", 0.4102, 0.411, 0.3453], ["C", "2i", 0.4542, 0.1407, 0.5864], ["H", "2i", 0.0044, 0.4106, 0.4171], ["H", "2i", -0.002, 0.2347, 0.1954], ["H", "2i", 0.0551, 0.7094, 0.2681], ["H", "2i", 0.0476, 0.5178, 0.8264], ["H", "2i", 0.1333, 0.7136, 0.4897], ["H", "2i", 0.1733, 0.4381, 0.9672], ["H", "2i", 0.2361, 0.8928, 0.6536], ["H", "2i", 0.2282, 0.6259, 0.9437], ["H", "2i", 0.2862, 0.8374, 0.1157], ["H", "2i", 0.3652, 0.3742, 0.7739], ["H", "2i", 0.4728, 0.9397, 0.3531], ["H", "2i", 0.4648, 0.5043, 0.1186], ["O", "2i", 0.2641, 0.4859, 0.307], ["O", "2i", 0.4012, 0.5852, 0.7096], ["N", "2i", 0.0104, 0.3376, 0.4904], ["N", "2i", 0.2416, 0.1693, 0.5962], ["N", "2i", 0.4045, 0.1853, 0.9944], ["N", "2i", 0.4538, 0.7778, 0.4983]], "relaxed_in": "r²SCAN+rVV10", "starting_structure": "a measured one from the Crystallography Open Database"}, "ground_state": {"method": "r²SCAN+rVV10", "program": "our DFT code", "energy_above_hull_meV_per_atom": 224, "magnetic_order": "none"}, "notes_on_the_results": {"notes": ["What a shell has below the lowest energy that is counted, as in the 2s bands of N, O and F, is left out, so its count can be short. That limit may run through a band here, so the marks and centres of H 1s may depend on it.", "The remaining notes are on the crystal's structure and ground state.", "Its volume ends 5% smaller than in the measured structure from which it began. The calculation leaves out thermal and zero-point expansion."]}, "run_times": {"this_property": ["Our DFT code, r²SCAN+rVV10 single point with density of states (62 atoms, 36 k-points, 324-point k-mesh for the density of states): 3.5 min on 16 vCPUs (Intel Xeon)."]}}